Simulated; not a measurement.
{"formula": "Rb3SiF7", "space_group": "P4/mbm", "property": "band gap under pressure", "method": {"name": "r²SCAN, from cells of slightly less and more volume with the shape and atoms relaxed, at 0 K", "program": "dft", "known_error": "In our tests of r²SCAN on nine mostly stiff crystals without moments, the gap's dE/d ln V was on average 1.0 eV from the measured one and its dE/dP 7 meV per GPa, though a soft crystal's error per GPa can be many times that."}, "notes": ["The remaining notes are on the crystal's structure and ground state.", "The gap of a halide in r²SCAN is typically 25 to 35% too narrow, by our tests."], "structure": {"cell": {"a": 7.882, "c": 5.816}, "sites": [["Rb", "2a", 0, 0, 0], ["Rb", "4h", 0.1926, 0.6926, 0.5], ["Si", "2d", 0, 0.5, 0], ["F", "2b", 0, 0, 0.5], ["F", "4g", 0.1519, 0.6519, 0], ["F", "8k", 0.3929, 0.8929, 0.2076]], "relaxed_in": "r²SCAN", "starting_structure": "a measured one from the Crystallography Open Database"}, "values": {"gap_slope_with_pressure_meV_per_GPa": 160, "gap_slope_with_log_volume_eV": -5.04, "least_direct_gap_slope_with_log_volume_eV": -5.04, "hydrostatic_bulk_modulus_GPa": 31.4}, "ground_state": {"method": "r²SCAN", "program": "dft", "energy_above_hull_meV_per_atom": 0, "band_gap_eV": 6.82, "magnetic_order": "none"}, "notes_on_the_results": {"notes": ["With 2% less and more volume (steps of 0.02 in ln V), and the shape and atoms relaxed, the pressure changes by +0.67 and −0.59 GPa, which is a bulk modulus of 31.4 GPa. Each 1% of volume changes a by 0.40% and c by 0.21%.", "The r²SCAN gap changes by +102 meV when squeezed and by −99 meV when stretched, so dE/d ln V is −5.04 eV and dE/dP is 160.5 meV per GPa.", "The gap stays direct, so the least direct gap has nearly the same slope."]}, "run_times": {"this_property": ["r²SCAN relaxation in a fixed cell, 5 runs (22 atoms, 175 k-points): from 10 s (1 step) to 17 s (3 steps) on 16 vCPUs (AMD EPYC), summing to 71 s.", "r²SCAN single point with band energies, 3 runs (22 atoms, 24 k-points, bands at 21 k-points): 15 to 16 s each on 4 vCPUs (AMD EPYC), summing to 47 s.", "Together these used 22 vCPU-minutes."]}}